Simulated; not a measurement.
{"formula": "MgCdO2", "space_group": "Cm", "property": "point defect", "of": {"defect": "Fe on Mg's site", "site": ["Mg", "2a", 0.2581, 0, 0.7583]}, "method": {"name": "HSE06 supercell at one k-point, with the atoms held where r²SCAN left them after a search in PBEsol, and corrected for its size", "program": "VASP 6.6.1, with our DFT code for the band gap and the permittivities, and pydefect 0.10.1 for the correction", "known_error": "Twelve levels of V to Ni in five semiconductors, none an oxide or halide, lay 0.2 eV too near the valence band on average and up to 0.75."}, "notes": ["VASP then ran HSE06 on four of the defect's structures and on the perfect cell, with the atoms held. Those are the states that were stable in r²SCAN or might become so, with any other spin that lay lowest in PBEsol but that neither of the two could hold, and the hybrid hasn't tested any other charge. The valence-band top is the perfect cell's highest level, moved by r²SCAN's step from its k-point to the true top, and the gap of 2.4 eV is HSE06's by our DFT code.", "Where Fe has a partly filled d or f shell, its levels are less sure, since its structures and spins come from semilocal functionals, and a hybrid too can misplace such a shell.", "An electron that might trap itself beside it wasn't sought. Only the nearest neighbours are listed, so longer bonds may be left out.", "The remaining notes are on the crystal's structure and ground state.", "The gap of an oxide of Zn, Cd, In or tetravalent Sn in r²SCAN is often half the real one."], "caution": "Some of these results are doubtful; see the notes after them.", "values": {"host_band_gap_eV": 2.42, "stable_charges": [1, 0], "further_charges_may_be_stable": true, "transition_levels": [{"charges": "+1/0", "above_valence_band_eV": null, "below_conduction_band_eV": null}]}, "structure": {"cell": {"a": 11.229, "b": 3.363, "c": 5.952, "beta": 99.67}, "sites": [["Mg", "2a", 0, 0, 0], ["Mg", "2a", 0.2581, 0, 0.7583], ["Cd", "2a", 0.5074, 0, 0.5137], ["Cd", "2a", 0.7488, 0, 0.2342], ["O", "2a", 0.0811, 0, 0.7308], ["O", "2a", 0.3088, 0, 0.4593], ["O", "2a", 0.549, 0, 0.1668], ["O", "2a", 0.8222, 0, 0.9148]], "relaxed_in": "r²SCAN", "starting_structure": "a calculated one from the Alexandria database"}, "ground_state": {"method": "r²SCAN", "program": "our DFT code", "energy_above_hull_meV_per_atom": 121, "magnetic_order": "none"}, "notes_on_the_results": {"notes": ["Charges from +2 to −2 were calculated, in a supercell of 72 atoms whose images lie 10.1 Å apart. There, at one mean-value k-point, away from Γ, VASP relaxed 26 defect structures with PBEsol, and then, with r²SCAN, the best at each charge that the defect held. A relaxation stops, often at its first step in the second functional, once it is predicted to gain under 4 meV more in the first or 8 meV in the second, and that gain is counted. One that runs out of steps may have up to 50 meV left. The size correction (after Kumagai and Oba) uses a static permittivity of 7.3 to 8.1 by axis. Of two sites it is on the one that is lowest at a charge of 0, by 0.04 eV in PBEsol. Its other charges were started only there, and on another site its levels may differ.", "As the Fermi level rises through the gap, the defect's charge goes from +1 to 0. (+1/0) isn't settled: at a charge of 0, a further electron may well be held like the one before it, but this method can't show by how much. It isn't known whether the defect can turn negative.", "Counting from the valence-band top, the study from r²SCAN's energies, in the same gap, has (+2/+1) at 0.04 eV; (+1/0) not settled.", "At a charge of +1, with five unpaired electrons and 86% of the atoms' spin on one Fe, it has 4 O at 1.87 to 1.92 Å, where Mg had 4 O at 1.96 to 2.00 Å.", "In HSE06 some of the charge is in a band at a charge of 0 and −2, so those are left out.", "These further numbers aren't settled. A state at a charge of 0 isn't counted, since some of the charge is in a band. If it is counted, then by HSE06's own states, at +2, +1, 0 and −2, (+1/0) lies 0.56 eV inside the conduction band. The energy of so spread an electron depends on the cell. At its one k-point, the perfect crystal's lowest empty level lies 0.98 eV above the conduction-band bottom, and the electron gains up to 0.13 eV by exchange with itself.", "HSE06 often makes so wide a gap too narrow, by a few tenths of an eV or, in the widest, by over 2 eV, so levels may lie further from one edge or both than is given, and one just inside the true gap may be missed.", "The remaining notes are on the crystal's structure and ground state.", "Another structure of this formula, one from OQMD in space group R-3m, lies 62 meV per atom below the crystal."]}, "run_times": {"this_property": ["Our DFT code, r²SCAN single point (8 atoms, 80 k-points): 5 s on 4 vCPUs (AMD EPYC).", "Our DFT code, HSE06 single point (8 atoms, 128 k-points): 41 s on 16 vCPUs (AMD EPYC).", "Our DFT code, r²SCAN single point with band energies (8 atoms, 225 k-points, bands at 4 k-points): 7 s on 4 vCPUs (AMD EPYC).", "Our DFT code, r²SCAN DFPT Γ-point phonons, permittivity and Born charges with their ground state (8 atoms, 216 k-points, further k-points of its own for the field's response): 83 s on 16 vCPUs (AMD EPYC).", "pydefect, finite-size charge corrections, 27 runs: 2 to 3 s each on 4 vCPUs (AMD EPYC), summing to 59 s.", "Its runs, timed or not, include those on the perfect crystal, and the semilocal search for the defect's structures."]}}